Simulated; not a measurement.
{"subject": "A step of wet etching: the Si–O bond of SiF₃–OTi(OH)₃, attacked in water by HF, with 3 further water molecules", "context": "The cluster is a free molecule that stands for one site of a silicate of Ti, with no lattice to hold it. A metal starts with at most four neighbours here, fewer than it has in many solids, and so may react far more easily than its film. Its levels include its uptake of water, which is taken to be fast, so they aren't like for like with a nonmetal's. It can take up only the case's own few waters, which it shares with any second metal, so it may still have too few. The etchant is met in dilute HF. Clusters and etchants are crossed systematically, so this needn't be a workable etch, and one step's rate isn't a film's etch rate.", "cluster_smiles": "[OH][Ti]([OH])([OH])[O:2][Si:1](F)(F)F", "etchant_smiles": "[FH:3]", "numbered_atoms": "1 is the centre, 2 leaves it, and 3 or an atom like it attacks. Protons on N, O, S and halogens are free to move, so the names are of the starting forms.", "total_charge": 0, "method": {"search": "A learned potential (OrbMol-v2), with a correction for the solvent that we fitted to DFT, searched at random for the complexes, intermediates and saddles, with protons passing directly or by way of the other molecules. It kept only paths on which the named etchant breaks the named bond, though a water may bind the centre too, and which leave the cluster's other bonds whole. So an attack by another of the molecules, on another bond or on a capping group may be faster. It also left out structures with a further bridge to a metal, which can be much lower. Most of that search ran on a quicker network that we taught to copy the potential, which then refined the lowest. A second search tried more of the waters on each metal, and other ways of sharing them and their protons, at the minima and saddles of the likelier paths, and a third did so again at those that then seemed to decide the barrier. DFT converged those that seemed clearly lower, and ωB97M-V chose among them. B3LYP-D4 binds each of a metal's ligands about 10 kJ/mol more weakly than ωB97M-V. That, and its liking for H₃O⁺, were then allowed for in choosing those forms, the paths and the side wells. All structures are closed shells, so no path by way of radicals, or of the solid's own electrons and holes, was searched.", "structures_and_vibrations": "B3LYP-D4 in PySCF, in a C-PCM continuum of water with SMD's radii (but at least 2 Å for metals), then converged the lowest candidates, followed each saddle downhill to both its ends by relaxations in short steps, and gave the vibrations, by differences of its forces. Its basis is def2-SVP on H to F, and def2-TZVP on heavier atoms without the main groups' f functions, with diffuse functions on N, chalcogens and halogens. Every structure, vibration and energy here is from DFT or beyond. ", "energies": "Final energies are single points by PySCF, in the def2-TZVPD basis with density fitting, in SMD's continuum of water at 25 °C, with SMD18's radii for Br and I and at least 2 Å for each metal. Elements past Kr have def2's scalar-relativistic core potentials, and there is no other relativity, no spin–orbit coupling and no counterpoise correction. The second continuum is C-PCM, with 1.2 times the van der Waals radii (1.32 Å for H, and at least 2.4 Å for metals) and no surface tensions. The values in a vacuum are on the same structures. There most ions with two or more negative charges don't bind their last electrons, which only the basis holds in. CCSD(T) is a composite estimate of its basis limit in a vacuum, with ωB97M-V's solvation energy added: Hartree–Fock in quadruple zeta, MP2's correlation extrapolated from triple and quadruple zeta (both by PySCF), and Psi4's DLPNO-CCSD(T) less its local MP2 in triple zeta, with its normal cut-offs, but for a tight one on pairs and looser ones on triples. The bases are jun-cc-pV(n+d)Z for H, B to F and Al to Cl, cc-pwCVnZ for the d block, and aug-cc-pwCVnZ less its highest diffuse shell for the heavier p block, with core potentials from Cu on. The d block's outer cores and the heavier p block's d shells are correlated, and other cores are frozen. On 14 small reactions of ours, the local approximation was 0.014 eV (0.6% of their mean size) from canonical CCSD(T) on average, and at most 0.04 eV (3%), and bound every complex a little too weakly.", "charges_and_bond_orders": "Charges, Wiberg's bond orders (both in intrinsic atomic orbitals) and frontier levels are ωB97M-V's in SMD. Atoms are numbered by their lines in that point's own structure, and angles are in degrees.", "free_energies": "A free energy adds to each method's energy the zero-point and thermal terms of a rigid rotor and harmonic oscillator, with Grimme's free-rotor entropy for soft modes, at 1 mol/L. Each state is the lowest arrangement that was found for it, with no symmetry number or entropy of conformers, so values are for one bond. Changes of conformer and of hydrogen bonds, the moves of protons away from an intermediate's centre or within the reactants' and products' complexes, and a metal's uptake of water are all taken to be fast.", "barriers_and_rates": "The barrier is the largest rise in free energy along the path, from the separate reactants, their complex, or any intermediate that is reached before that rise's top. B3LYP-D4, with estimated thermal terms, judges which minima off the path are so reached. But where such a minimum seemed deep enough to raise the barrier, and its way in lay within about 30 kJ/mol of that top, ωB97M-V at 25 °C settles it for all methods. Every method's barrier is along the path that is lowest by ωB97M-V, which needn't be its own lowest. Rates are Eyring's, with no tunnelling or recrossing. The continuum is that of pure water at 25 °C at every temperature, which is a rough stand-in for a hot or concentrated bath, and its own entropy is counted in the energy. Bringing molecules together costs a gas's entropy here, so a barrier from the separate reactants probably grows too fast with temperature, by roughly 15 kJ/mol in 100 K, and these rates give no reliable activation energy."}, "known_errors": "These calculations missed their check against measurements, in every method. On 31 measured rates of molecules in water, ωB97M-V's barriers are 13 kJ/mol (17%) off on average, which is over a hundredfold in rate. It orders 49 of 53 clearly different pairs of molecules' rates rightly, but its differences are about as far off as the measured ones are large. Against 19 etch rates of Si, Ge and their compounds, each taken as one site's barrier, it's 27 kJ/mol (30%) off, and orders only 16 of 21 clear pairs rightly, so it doesn't predict selectivities. Its 22 activation energies are 30 kJ/mol (51%) too low on average. No molecule tested an oxidation, fluoride's attack on Si, or any bond of Si or Ge but Si–O, and nothing tested HfO₂, ZrO₂, a low-k film or any III–V compound but AlN. For Si–O bonds, ωB97M-V's barriers are 13 kJ/mol (19%) too high on average for four methylsiloxanes with H₃O⁺ and OH⁻, but 30 (30%) too low against six etch rates of silica. In our own tests, three new searches in place of the one, with an earlier and less thorough way of following them up, moved 102 barriers by 4 kJ/mol (6%) on average, 13 of them by over 10, and by at most 26. Converging and vibrating the structures again in a triple-zeta basis on every atom moved 21 smaller cases' barriers by 1.2 kJ/mol (1.4%) on average, and by at most 4. The forces leave out the grid's response. Adding it, on a finer grid, moved 34 structures' free energies by 0.3 kJ/mol on average (0.4% of a typical barrier), and by at most 3.", "separate_reactants": {"about": "The zero of every level is the cluster alone at 1 mol/L, and the etchant together with its waters at 1 mol/L, each in the continuum. Its metal has taken up no more water there, so the other levels include any that it then binds.", "cluster": {"centre": "Si6", "centre's_charge": 2.13, "centre's_neighbours": [{"atoms": "Si6–O5", "group": "O(Ti), which leaves", "length_ang": 1.567, "bond_order": 0.87, "charge": -0.95, "hydrogen_bonds_accepted": 0}, {"atoms": "Si6–F7", "group": "F", "length_ang": 1.591, "bond_order": 0.65, "charge": -0.57, "hydrogen_bonds_accepted": 0, "angle_from_the_leaving_atom": 113}, {"atoms": "Si6–F8", "group": "F", "length_ang": 1.591, "bond_order": 0.65, "charge": -0.57, "hydrogen_bonds_accepted": 0, "angle_from_the_leaving_atom": 113}, {"atoms": "Si6–F9", "group": "F", "length_ang": 1.591, "bond_order": 0.65, "charge": -0.57, "hydrogen_bonds_accepted": 0, "angle_from_the_leaving_atom": 113}], "highest_filled_eV": -11.841, "lowest_empty_eV": 0.513, "imaginary_modes_counted_as_real_per_cm": ["33i", "23i"]}, "etchant_with_its_waters": {"molecules": "HF + 3 H₂O", "highest_filled_eV": -11.694}}, "mechanism": "associative: the centre takes a new group, and the bond breaks afterwards", "lowest_path_found": [{"point": "the reactants' complex", "molecules": "SiTiH₈O₆F₃⁺ + F⁻ + H₂O", "free_energy_at_25_C_kJ_per_mol": {"ωB97M-V": 3.6, "PBE0-D3(BJ)": 17.9, "r²SCAN-D4": 7.1, "LC-ωPBE-D3(BJ)": 4.0, "ωB97M-V in C-PCM": 12.1}, "energy_without_thermal_terms_by_ωB97M-V_kJ_per_mol": -77.9, "centre": "Si6", "centre's_charge": 2.09, "centre's_neighbours": [{"atoms": "Si6–O5", "group": "O(Ti), which leaves", "length_ang": 1.568, "bond_order": 0.91, "charge": -0.97, "hydrogen_bonds_accepted": 0}, {"atoms": "Si6–F7", "group": "F", "length_ang": 1.595, "bond_order": 0.64, "charge": -0.58, "hydrogen_bonds_accepted": 0, "angle_from_the_leaving_atom": 115}, {"atoms": "Si6–F8", "group": "F", "length_ang": 1.595, "bond_order": 0.64, "charge": -0.58, "hydrogen_bonds_accepted": 0, "angle_from_the_leaving_atom": 115}, {"atoms": "Si6–F9", "group": "F", "length_ang": 1.597, "bond_order": 0.64, "charge": -0.58, "hydrogen_bonds_accepted": 0, "angle_from_the_leaving_atom": 112}]}, {"point": "saddle 1", "what": "Between the two ends of its descents, Si6–F10 forms.", "unstable_mode_per_cm": "83i", "that_mode_mostly_changes": ["Si6–F10"], "free_energy_at_25_C_kJ_per_mol": {"ωB97M-V": 12.3, "PBE0-D3(BJ)": 27.1, "r²SCAN-D4": 7.9, "LC-ωPBE-D3(BJ)": 19.7, "ωB97M-V in C-PCM": 13.5}, "energy_without_thermal_terms_by_ωB97M-V_kJ_per_mol": -65.1, "centre": "Si6", "centre's_charge": 2.08, "centre's_neighbours": [{"atoms": "Si6–O5", "group": "O(Ti), which leaves", "length_ang": 1.576, "bond_order": 0.85, "charge": -0.92, "hydrogen_bonds_accepted": 0}, {"atoms": "Si6–F7", "group": "F", "length_ang": 1.593, "bond_order": 0.64, "charge": -0.57, "hydrogen_bonds_accepted": 0, "angle_from_the_leaving_atom": 117}, {"atoms": "Si6–F8", "group": "F", "length_ang": 1.593, "bond_order": 0.64, "charge": -0.57, "hydrogen_bonds_accepted": 0, "angle_from_the_leaving_atom": 117}, {"atoms": "Si6–F9", "group": "F", "length_ang": 1.613, "bond_order": 0.61, "charge": -0.59, "hydrogen_bonds_accepted": 0, "angle_from_the_leaving_atom": 107}, {"atoms": "Si6–F10", "group": "F", "length_ang": 2.599, "bond_order": 0.1, "charge": -0.67, "hydrogen_bonds_accepted": 2, "angle_from_the_leaving_atom": 80}]}, {"point": "intermediate 1", "what": "an adduct", "molecules": "SiTiH₈O₆F₄ + H₂O", "free_energy_at_25_C_kJ_per_mol": {"ωB97M-V": -24.8, "PBE0-D3(BJ)": -5.8, "r²SCAN-D4": -21.7, "LC-ωPBE-D3(BJ)": -16.5, "ωB97M-V in C-PCM": -21.0}, "energy_without_thermal_terms_by_ωB97M-V_kJ_per_mol": -103.2, "centre": "Si6", "centre's_charge": 2.04, "centre's_neighbours": [{"atoms": "Si6–O5", "group": "O(Ti), which leaves", "length_ang": 1.643, "bond_order": 0.7, "charge": -0.85, "hydrogen_bonds_accepted": 0}, {"atoms": "Si6–F7", "group": "F", "length_ang": 1.635, "bond_order": 0.59, "charge": -0.6, "hydrogen_bonds_accepted": 0, "angle_from_the_leaving_atom": 120}, {"atoms": "Si6–F8", "group": "F", "length_ang": 1.687, "bond_order": 0.53, "charge": -0.65, "hydrogen_bonds_accepted": 0, "angle_from_the_leaving_atom": 93}, {"atoms": "Si6–F9", "group": "F", "length_ang": 1.732, "bond_order": 0.47, "charge": -0.62, "hydrogen_bonds_accepted": 1, "angle_from_the_leaving_atom": 92}, {"atoms": "Si6–F10", "group": "F", "length_ang": 1.635, "bond_order": 0.59, "charge": -0.6, "hydrogen_bonds_accepted": 0, "angle_from_the_leaving_atom": 121}]}, {"point": "saddle 2", "what": "Between the two ends of its descents, H18 moves from O12 to O5 and H22 moves from O13 to O12.", "unstable_mode_per_cm": "336i", "that_mode_mostly_changes": ["O5–H18", "O12–H18"], "free_energy_at_25_C_kJ_per_mol": {"ωB97M-V": 21.8, "PBE0-D3(BJ)": 38.8, "r²SCAN-D4": 20.8, "LC-ωPBE-D3(BJ)": 23.0, "ωB97M-V in C-PCM": 34.9}, "energy_without_thermal_terms_by_ωB97M-V_kJ_per_mol": -55.4, "centre": "Si6", "centre's_charge": 2.04, "centre's_neighbours": [{"atoms": "Si6–O5", "group": "O(Ti), which leaves", "length_ang": 1.65, "bond_order": 0.72, "charge": -0.94, "hydrogen_bonds_accepted": 1}, {"atoms": "Si6–F7", "group": "F", "length_ang": 1.636, "bond_order": 0.59, "charge": -0.6, "hydrogen_bonds_accepted": 0, "angle_from_the_leaving_atom": 121}, {"atoms": "Si6–F8", "group": "F", "length_ang": 1.638, "bond_order": 0.59, "charge": -0.6, "hydrogen_bonds_accepted": 0, "angle_from_the_leaving_atom": 120}, {"atoms": "Si6–F9", "group": "F", "length_ang": 1.728, "bond_order": 0.48, "charge": -0.61, "hydrogen_bonds_accepted": 1, "angle_from_the_leaving_atom": 93}, {"atoms": "Si6–F10", "group": "F", "length_ang": 1.693, "bond_order": 0.52, "charge": -0.65, "hydrogen_bonds_accepted": 0, "angle_from_the_leaving_atom": 92}], "other_changing_bonds": [{"atoms": "O5–H18", "length_ang": 1.351, "bond_order": 0.29}, {"atoms": "O12–H18", "length_ang": 1.113, "bond_order": 0.52}, {"atoms": "O12–H22", "length_ang": 1.031, "bond_order": 0.64}, {"atoms": "O13–H22", "length_ang": 1.552, "bond_order": 0.18}]}, {"point": "intermediate 2", "what": "an adduct", "molecules": "SiTiH₈O₆F₄ + H₂O", "free_energy_at_25_C_kJ_per_mol": {"ωB97M-V": -4.3, "PBE0-D3(BJ)": 17.9, "r²SCAN-D4": 3.5, "LC-ωPBE-D3(BJ)": 0.7, "ωB97M-V in C-PCM": 7.8}, "energy_without_thermal_terms_by_ωB97M-V_kJ_per_mol": -89.9, "centre": "Si6", "centre's_charge": 2.05, "centre's_neighbours": [{"atoms": "Si6–O5", "group": "OH(Ti), which leaves", "length_ang": 1.661, "bond_order": 0.7, "charge": -0.9, "hydrogen_bonds_accepted": 0}, {"atoms": "Si6–F7", "group": "F", "length_ang": 1.716, "bond_order": 0.48, "charge": -0.61, "hydrogen_bonds_accepted": 1, "angle_from_the_leaving_atom": 89}, {"atoms": "Si6–F8", "group": "F", "length_ang": 1.679, "bond_order": 0.54, "charge": -0.64, "hydrogen_bonds_accepted": 0, "angle_from_the_leaving_atom": 93}, {"atoms": "Si6–F9", "group": "F", "length_ang": 1.644, "bond_order": 0.57, "charge": -0.59, "hydrogen_bonds_accepted": 1, "angle_from_the_leaving_atom": 115}, {"atoms": "Si6–F10", "group": "F", "length_ang": 1.63, "bond_order": 0.61, "charge": -0.59, "hydrogen_bonds_accepted": 0, "angle_from_the_leaving_atom": 125}]}, {"point": "saddle 3", "what": "Between the two ends of its descents, Si6–O13 forms.", "unstable_mode_per_cm": "71i", "that_mode_mostly_changes": ["Si6–O13"], "free_energy_at_25_C_kJ_per_mol": {"ωB97M-V": 2.3, "PBE0-D3(BJ)": 24.7, "r²SCAN-D4": 6.0, "LC-ωPBE-D3(BJ)": 12.1, "ωB97M-V in C-PCM": 2.1}, "energy_without_thermal_terms_by_ωB97M-V_kJ_per_mol": -73.1, "centre": "Si6", "centre's_charge": 2.05, "centre's_neighbours": [{"atoms": "Si6–O5", "group": "OH(Ti), which leaves", "length_ang": 1.712, "bond_order": 0.6, "charge": -0.84, "hydrogen_bonds_accepted": 0}, {"atoms": "Si6–F7", "group": "F", "length_ang": 1.681, "bond_order": 0.52, "charge": -0.61, "hydrogen_bonds_accepted": 1, "angle_from_the_leaving_atom": 88}, {"atoms": "Si6–F8", "group": "F", "length_ang": 1.642, "bond_order": 0.59, "charge": -0.6, "hydrogen_bonds_accepted": 0, "angle_from_the_leaving_atom": 146}, {"atoms": "Si6–F9", "group": "F", "length_ang": 1.677, "bond_order": 0.54, "charge": -0.63, "hydrogen_bonds_accepted": 0, "angle_from_the_leaving_atom": 88}, {"atoms": "Si6–F10", "group": "F", "length_ang": 1.626, "bond_order": 0.59, "charge": -0.6, "hydrogen_bonds_accepted": 0, "angle_from_the_leaving_atom": 108}, {"atoms": "Si6–O13", "group": "OH₂", "length_ang": 2.947, "bond_order": 0.05, "charge": -0.72, "hydrogen_bonds_accepted": 1, "angle_from_the_leaving_atom": 73}]}, {"point": "intermediate 3", "what": "an adduct", "molecules": "SiTiH₈O₆F₄ + H₂O", "free_energy_at_25_C_kJ_per_mol": {"ωB97M-V": -17.7, "PBE0-D3(BJ)": 3.9, "r²SCAN-D4": -12.6, "LC-ωPBE-D3(BJ)": -16.4, "ωB97M-V in C-PCM": -8.5}, "energy_without_thermal_terms_by_ωB97M-V_kJ_per_mol": -110.6, "centre": "Si6", "centre's_charge": 1.99, "centre's_neighbours": [{"atoms": "Si6–O5", "group": "OH(Ti), which leaves", "length_ang": 1.809, "bond_order": 0.47, "charge": -0.8, "hydrogen_bonds_accepted": 0}, {"atoms": "Si6–F7", "group": "F", "length_ang": 1.666, "bond_order": 0.55, "charge": -0.63, "hydrogen_bonds_accepted": 0, "angle_from_the_leaving_atom": 175}, {"atoms": "Si6–F8", "group": "F", "length_ang": 1.694, "bond_order": 0.49, "charge": -0.62, "hydrogen_bonds_accepted": 0, "angle_from_the_leaving_atom": 84}, {"atoms": "Si6–F9", "group": "F", "length_ang": 1.688, "bond_order": 0.52, "charge": -0.6, "hydrogen_bonds_accepted": 1, "angle_from_the_leaving_atom": 91}, {"atoms": "Si6–F10", "group": "F", "length_ang": 1.672, "bond_order": 0.53, "charge": -0.64, "hydrogen_bonds_accepted": 0, "angle_from_the_leaving_atom": 90}, {"atoms": "Si6–O13", "group": "OH₂", "length_ang": 1.909, "bond_order": 0.39, "charge": -0.7, "hydrogen_bonds_accepted": 0, "angle_from_the_leaving_atom": 88}]}, {"point": "saddle 4", "what": "Between the two ends of its descents, H22 moves from O13 to O11.", "unstable_mode_per_cm": "528i", "that_mode_mostly_changes": ["O13–H22", "O11–H22"], "free_energy_at_25_C_kJ_per_mol": {"ωB97M-V": -12.9, "PBE0-D3(BJ)": 12.0, "r²SCAN-D4": -5.6, "LC-ωPBE-D3(BJ)": -13.4, "ωB97M-V in C-PCM": 0.2}, "energy_without_thermal_terms_by_ωB97M-V_kJ_per_mol": -94.9, "note": "By ωB97M-V, with the thermal terms, it lies under a neighbouring minimum, and so is no barrier from that side.", "centre": "Si6", "centre's_charge": 1.98, "centre's_neighbours": [{"atoms": "Si6–O5", "group": "OH(Ti), which leaves", "length_ang": 1.855, "bond_order": 0.44, "charge": -0.8, "hydrogen_bonds_accepted": 0}, {"atoms": "Si6–F7", "group": "F", "length_ang": 1.688, "bond_order": 0.51, "charge": -0.65, "hydrogen_bonds_accepted": 0, "angle_from_the_leaving_atom": 88}, {"atoms": "Si6–F8", "group": "F", "length_ang": 1.724, "bond_order": 0.47, "charge": -0.62, "hydrogen_bonds_accepted": 1, "angle_from_the_leaving_atom": 89}, {"atoms": "Si6–F9", "group": "F", "length_ang": 1.688, "bond_order": 0.53, "charge": -0.64, "hydrogen_bonds_accepted": 0, "angle_from_the_leaving_atom": 89}, {"atoms": "Si6–F10", "group": "F", "length_ang": 1.683, "bond_order": 0.53, "charge": -0.64, "hydrogen_bonds_accepted": 0, "angle_from_the_leaving_atom": 179}, {"atoms": "Si6–O13", "group": "OH", "length_ang": 1.802, "bond_order": 0.49, "charge": -0.8, "hydrogen_bonds_accepted": 1, "angle_from_the_leaving_atom": 88}], "other_changing_bonds": [{"atoms": "O11–H22", "length_ang": 1.168, "bond_order": 0.45}, {"atoms": "O13–H22", "length_ang": 1.245, "bond_order": 0.38}]}, {"point": "intermediate 4", "what": "an adduct", "molecules": "SiTiH₁₀O₇F₄", "free_energy_at_25_C_kJ_per_mol": {"ωB97M-V": -10.3, "PBE0-D3(BJ)": 17.2, "r²SCAN-D4": 0.7, "LC-ωPBE-D3(BJ)": -9.6, "ωB97M-V in C-PCM": 4.1}, "energy_without_thermal_terms_by_ωB97M-V_kJ_per_mol": -97.2, "centre": "Si6", "centre's_charge": 1.97, "centre's_neighbours": [{"atoms": "Si6–O5", "group": "OH(Ti), which leaves", "length_ang": 1.883, "bond_order": 0.42, "charge": -0.79, "hydrogen_bonds_accepted": 0}, {"atoms": "Si6–F7", "group": "F", "length_ang": 1.687, "bond_order": 0.53, "charge": -0.65, "hydrogen_bonds_accepted": 0, "angle_from_the_leaving_atom": 178}, {"atoms": "Si6–F8", "group": "F", "length_ang": 1.694, "bond_order": 0.52, "charge": -0.65, "hydrogen_bonds_accepted": 0, "angle_from_the_leaving_atom": 87}, {"atoms": "Si6–F9", "group": "F", "length_ang": 1.729, "bond_order": 0.47, "charge": -0.62, "hydrogen_bonds_accepted": 1, "angle_from_the_leaving_atom": 88}, {"atoms": "Si6–F10", "group": "F", "length_ang": 1.69, "bond_order": 0.51, "charge": -0.65, "hydrogen_bonds_accepted": 0, "angle_from_the_leaving_atom": 88}, {"atoms": "Si6–O13", "group": "OH", "length_ang": 1.769, "bond_order": 0.53, "charge": -0.86, "hydrogen_bonds_accepted": 1, "angle_from_the_leaving_atom": 89}]}, {"point": "saddle 5", "what": "Between the two ends of its descents, Si6–O5 breaks.", "unstable_mode_per_cm": "58i", "that_mode_mostly_changes": ["O5–Si6"], "free_energy_at_25_C_kJ_per_mol": {"ωB97M-V": 4.5, "PBE0-D3(BJ)": 28.7, "r²SCAN-D4": 6.9, "LC-ωPBE-D3(BJ)": 15.8, "ωB97M-V in C-PCM": 10.3}, "energy_without_thermal_terms_by_ωB97M-V_kJ_per_mol": -79.8, "centre": "Si6", "centre's_charge": 2.02, "centre's_neighbours": [{"atoms": "Si6–O5", "group": "OH(Ti), which leaves", "length_ang": 2.63, "bond_order": 0.11, "charge": -0.76, "hydrogen_bonds_accepted": 0}, {"atoms": "Si6–F7", "group": "F", "length_ang": 1.635, "bond_order": 0.58, "charge": -0.61, "hydrogen_bonds_accepted": 0, "angle_from_the_leaving_atom": 176}, {"atoms": "Si6–F8", "group": "F", "length_ang": 1.657, "bond_order": 0.57, "charge": -0.61, "hydrogen_bonds_accepted": 0, "angle_from_the_leaving_atom": 75}, {"atoms": "Si6–F9", "group": "F", "length_ang": 1.676, "bond_order": 0.54, "charge": -0.63, "hydrogen_bonds_accepted": 0, "angle_from_the_leaving_atom": 83}, {"atoms": "Si6–F10", "group": "F", "length_ang": 1.699, "bond_order": 0.5, "charge": -0.6, "hydrogen_bonds_accepted": 1, "angle_from_the_leaving_atom": 84}, {"atoms": "Si6–O13", "group": "OH", "length_ang": 1.702, "bond_order": 0.64, "charge": -0.87, "hydrogen_bonds_accepted": 1, "angle_from_the_leaving_atom": 79}]}, {"point": "the products' complex", "molecules": "TiH₉O₆⁺ + SiHOF₄⁻", "free_energy_at_25_C_kJ_per_mol": {"ωB97M-V": -15.4, "PBE0-D3(BJ)": 4.5, "r²SCAN-D4": -13.3, "LC-ωPBE-D3(BJ)": -6.1, "ωB97M-V in C-PCM": -8.6}, "energy_without_thermal_terms_by_ωB97M-V_kJ_per_mol": -94.9, "centre": "Si6", "centre's_charge": 2.05, "centre's_neighbours": [{"atoms": "Si6–O5", "group": "OH(Ti), which leaves", "length_ang": 6.021, "bond_order": 0, "charge": -0.75, "hydrogen_bonds_accepted": 0}, {"atoms": "Si6–F7", "group": "F", "length_ang": 1.646, "bond_order": 0.57, "charge": -0.59, "hydrogen_bonds_accepted": 1}, {"atoms": "Si6–F8", "group": "F", "length_ang": 1.679, "bond_order": 0.54, "charge": -0.64, "hydrogen_bonds_accepted": 0}, {"atoms": "Si6–F9", "group": "F", "length_ang": 1.628, "bond_order": 0.61, "charge": -0.59, "hydrogen_bonds_accepted": 0}, {"atoms": "Si6–F10", "group": "F", "length_ang": 1.707, "bond_order": 0.49, "charge": -0.61, "hydrogen_bonds_accepted": 1}, {"atoms": "Si6–O13", "group": "OH", "length_ang": 1.665, "bond_order": 0.69, "charge": -0.88, "hydrogen_bonds_accepted": 1}]}], "barrier": {"at_25_C_kJ_per_mol": {"ωB97M-V": 46.6, "PBE0-D3(BJ)": 44.7, "r²SCAN-D4": 42.6, "LC-ωPBE-D3(BJ)": 39.6, "ωB97M-V in C-PCM": 55.9}, "range_over_the_methods_kJ_per_mol": 16.3, "that_range_as_percent_of_ωB97M-V's_barrier": 35, "by_ωB97M-V_it_runs": "from intermediate 1 to saddle 2", "its_parts_by_ωB97M-V_kJ_per_mol": {"energy_in_a_vacuum": 30.4, "the_continuum": 17.4, "zero_point_energy": -3.5, "thermal_enthalpy": -3.6, "minus_T_times_entropy": 5.8}, "the_same_rise_by_the_structures'_B3LYP-D4_kJ_per_mol": 39.7}, "rates": [{"celsius": 25, "barrier_by_ωB97M-V_kJ_per_mol": 46.6, "log10_of_the_rate_per_second_with_1_mol_per_L_of_etchant": {"ωB97M-V": 4.6, "PBE0-D3(BJ)": 5.0, "r²SCAN-D4": 5.3, "LC-ωPBE-D3(BJ)": 5.9, "ωB97M-V in C-PCM": 3.0}}, {"celsius": 80, "barrier_by_ωB97M-V_kJ_per_mol": 47.9, "log10_of_the_rate_per_second_with_1_mol_per_L_of_etchant": {"ωB97M-V": 5.8, "PBE0-D3(BJ)": 5.3, "r²SCAN-D4": 6.4, "LC-ωPBE-D3(BJ)": 6.8, "ωB97M-V in C-PCM": 4.4}}], "other_minima": [{"point": "intermediate 5", "what": "an adduct", "molecules": "SiTiH₁₀O₇F₄", "free_energy_at_25_C_kJ_per_mol": {"ωB97M-V": -20.2, "PBE0-D3(BJ)": 4.9, "r²SCAN-D4": -16.8, "LC-ωPBE-D3(BJ)": -12.5, "ωB97M-V in C-PCM": -13.6}, "energy_without_thermal_terms_by_ωB97M-V_kJ_per_mol": -107.7, "centre": "Si6", "centre's_charge": 1.98, "centre's_neighbours": [{"atoms": "Si6–O5", "group": "O(Ti), which leaves", "length_ang": 1.753, "bond_order": 0.54, "charge": -0.74, "hydrogen_bonds_accepted": 0}, {"atoms": "Si6–F7", "group": "F", "length_ang": 1.672, "bond_order": 0.54, "charge": -0.64, "hydrogen_bonds_accepted": 0, "angle_from_the_leaving_atom": 94}, {"atoms": "Si6–F8", "group": "F", "length_ang": 1.729, "bond_order": 0.47, "charge": -0.61, "hydrogen_bonds_accepted": 1, "angle_from_the_leaving_atom": 89}, {"atoms": "Si6–F9", "group": "F", "length_ang": 1.681, "bond_order": 0.52, "charge": -0.65, "hydrogen_bonds_accepted": 0, "angle_from_the_leaving_atom": 90}, {"atoms": "Si6–F10", "group": "F", "length_ang": 1.683, "bond_order": 0.53, "charge": -0.64, "hydrogen_bonds_accepted": 0, "angle_from_the_leaving_atom": 172}, {"atoms": "Si6–O13", "group": "OH₂", "length_ang": 1.94, "bond_order": 0.37, "charge": -0.7, "hydrogen_bonds_accepted": 0, "angle_from_the_leaving_atom": 87}]}], "ways_into_side_wells": [{"from": "intermediate 1", "to": "intermediate 5", "point": "saddle 6", "what": "Between the two ends of its descents, Si6–O13 forms.", "unstable_mode_per_cm": "72i", "that_mode_mostly_changes": ["Si6–O13"], "free_energy_at_25_C_kJ_per_mol": {"ωB97M-V": -5.9, "PBE0-D3(BJ)": 16.2, "r²SCAN-D4": -3.5, "LC-ωPBE-D3(BJ)": 4.4, "ωB97M-V in C-PCM": -2.0}, "energy_without_thermal_terms_by_ωB97M-V_kJ_per_mol": -83.0, "centre": "Si6", "centre's_charge": 2.03, "centre's_neighbours": [{"atoms": "Si6–O5", "group": "O(Ti), which leaves", "length_ang": 1.678, "bond_order": 0.65, "charge": -0.8, "hydrogen_bonds_accepted": 0}, {"atoms": "Si6–F7", "group": "F", "length_ang": 1.63, "bond_order": 0.59, "charge": -0.61, "hydrogen_bonds_accepted": 0, "angle_from_the_leaving_atom": 107}, {"atoms": "Si6–F8", "group": "F", "length_ang": 1.652, "bond_order": 0.58, "charge": -0.61, "hydrogen_bonds_accepted": 0, "angle_from_the_leaving_atom": 149}, {"atoms": "Si6–F9", "group": "F", "length_ang": 1.713, "bond_order": 0.49, "charge": -0.61, "hydrogen_bonds_accepted": 1, "angle_from_the_leaving_atom": 89}, {"atoms": "Si6–F10", "group": "F", "length_ang": 1.677, "bond_order": 0.54, "charge": -0.64, "hydrogen_bonds_accepted": 0, "angle_from_the_leaving_atom": 90}, {"atoms": "Si6–O13", "group": "OH₂", "length_ang": 2.879, "bond_order": 0.06, "charge": -0.72, "hydrogen_bonds_accepted": 1, "angle_from_the_leaving_atom": 76}], "other_imaginary_modes_counted_as_real_per_cm": ["44i"]}], "net_reaction": {"about": "That bond's reaction with the neutral reagent, between separate molecules in the continuum with no explicit water, each at 1 mol/L but for water, which is pure. Against eight measured equilibria, ωB97M-V's net reactions are 28 kJ/mol (109%) too favourable for the four in which HF replaces a borate's OH, and 6 (47%) off on average for the rest. Against the NBS tables (Wagman et al., J. Phys. Chem. Ref. Data 11, Suppl. 2, 1982), ωB97M-V in SMD hydrates a lone HF 14 kJ/mol (43%) too weakly, and a water 4 kJ/mol (16%) too strongly, which by itself makes the side with HF too high.", "smiles": "F + [OH][Ti]([OH])([OH])[O][Si](F)(F)F >> F[Si](F)(F)F + [OH][Ti]([OH])([OH])[OH]", "free_energy_at_25_C_kJ_per_mol": {"ωB97M-V": 5.2, "PBE0-D3(BJ)": 6.8, "r²SCAN-D4": 0.1, "LC-ωPBE-D3(BJ)": 9.8, "CCSD(T)": 4.2, "ωB97M-V in C-PCM": 6.6}, "energy_without_thermal_terms_by_ωB97M-V_kJ_per_mol": 15.6}, "other_saddles_or_held_points": {"about": "These are the structures' own B3LYP-D4 energies, with no thermal terms, above the reactants' complex. None is on the paths above.", "list": [{"between": ["the products' complex", "a side reaction's product"], "is_a_saddle": true, "energy_kJ_per_mol": 39.0, "changing_bonds_ang": ["O–Si 2.72"]}, {"between": ["intermediate 5", "intermediate 3"], "is_a_saddle": true, "energy_kJ_per_mol": 39.0, "changing_bonds_ang": ["O–H 1.22", "O–H 1.21", "O–H 1.67"]}, {"between": ["the products' complex", "intermediate 3"], "is_a_saddle": true, "energy_kJ_per_mol": 40.8, "changing_bonds_ang": ["O–Si 3.10"]}, {"between": ["intermediate 5", "an adduct"], "is_a_saddle": true, "energy_kJ_per_mol": 42.1, "changing_bonds_ang": ["O–H 1.23", "O–H 1.12", "O–H 1.20", "O–H 1.33"]}, {"between": ["the products' complex", "intermediate 5"], "is_a_saddle": true, "energy_kJ_per_mol": 54.7, "changing_bonds_ang": ["O–H 1.05", "O–Si 2.67", "O–H 1.45"]}, {"between": ["the products' complex", "an adduct"], "is_a_saddle": true, "energy_kJ_per_mol": 61.8, "changing_bonds_ang": ["O–Si 2.69"]}]}, "starts_in_the_search": 8704, "series": ["SiF₃ bound to a metal through O, in which what changes is the group that leaves", "SiF₃–OTi(OH)₃ with each etchant"], "structures_ang": {"the separate cluster": ["O 0.772 2.163 -0.093", "Ti 0.915 0.381 -0.289", "O 1.230 -0.033 -2.012", "O 2.234 -0.257 0.756", "O -0.693 -0.412 0.230", "Si -2.102 -0.940 0.669", "F -2.345 -2.458 0.258", "F -3.302 -0.117 0.026", "F -2.325 -0.876 2.243", "H 1.298 2.731 0.494", "H 1.310 0.589 -2.754", "H 3.007 -0.771 0.471"], "the reactants' complex": ["O 0.085 -2.048 0.484", "Ti -1.170 -0.533 -0.243", "O -2.585 -1.330 -0.101", "O 1.151 0.518 -0.531", "O -1.626 1.149 -1.085", "Si -1.064 2.503 -1.642", "F -0.240 3.366 -0.583", "F -0.109 2.352 -2.911", "F -2.231 3.477 -2.134", "F 1.249 1.151 2.036", "O -1.024 0.375 1.588", "O 1.907 -1.364 2.213", "O -0.634 -1.259 -2.183", "H -0.362 -2.838 0.825", "H 1.819 -0.158 -0.715", "H 1.358 0.843 0.381", "H -1.404 -0.076 2.359", "H 2.814 -1.500 1.899", "H -0.083 0.741 1.854", "H 0.825 -1.816 1.141", "H 1.768 -0.377 2.217", "H 0.213 -0.953 -2.548", "H -0.657 -2.222 -2.319"], "saddle 1": ["O -2.537 0.951 0.169", "Ti -0.746 0.922 0.410", "O -0.969 0.979 2.579", "O -0.962 -1.184 0.891", "O -0.142 0.492 -1.308", "Si 0.779 0.331 -2.577", "F 1.075 -1.151 -3.080", "F 2.101 1.218 -2.640", "F -0.048 0.917 -3.831", "F 2.339 -0.697 -0.770", "O -0.444 2.712 0.457", "O 0.903 -2.732 -0.128", "O 1.203 0.482 1.022", "H -1.479 1.735 2.916", "H -1.828 -1.574 0.694", "H -0.272 -1.810 0.504", "H -3.230 0.285 0.296", "H 0.421 3.117 0.628", "H -1.371 0.185 2.967", "H 0.591 -3.189 -0.923", "H 1.517 -2.013 -0.455", "H 1.347 0.056 1.881", "H 1.754 -0.031 0.298"], "intermediate 1": ["O 0.354 1.392 2.242", "Ti -0.204 0.416 0.806", "O 1.849 0.354 0.031", "O -0.623 -0.381 -1.206", "O 0.125 -1.286 1.314", "Si 0.821 -2.773 1.370", "F 1.926 -3.129 2.522", "F -0.399 -3.398 2.354", "F 2.129 -2.250 0.363", "F 0.479 -3.902 0.238", "O -0.091 2.261 -0.352", "O -2.009 0.584 1.004", "O -1.567 1.784 -2.572", "H 2.021 0.742 -0.841", "H -0.653 2.296 -1.165", "H -1.005 0.267 -1.847", "H 0.122 -0.807 -1.659", "H 2.149 -0.583 0.001", "H -0.287 3.058 0.165", "H 1.282 1.466 2.516", "H -2.649 -0.100 0.749", "H -2.523 1.953 -2.580", "H -1.249 2.039 -3.453"], "saddle 2": ["O -0.705 -1.889 -1.108", "Ti 0.728 -0.854 0.164", "O 2.056 -1.218 -0.725", "O 0.630 -2.732 1.221", "O 0.046 0.850 -0.627", "Si -0.279 1.551 -2.084", "F 0.909 1.860 -3.165", "F -1.821 1.915 -2.497", "F -0.501 0.024 -2.861", "F -0.098 3.112 -1.456", "O -1.396 -0.745 1.535", "O 0.237 2.208 1.390", "O 1.387 0.002 1.757", "H -0.813 -1.321 -1.908", "H -0.182 -2.856 1.741", "H 0.744 -3.541 0.695", "H -1.275 -0.139 2.284", "H 0.091 1.733 0.395", "H -2.129 -0.363 1.027", "H -1.594 -2.033 -0.748", "H 0.824 2.978 1.293", "H 0.793 1.435 1.785", "H 2.347 0.023 1.893"], "intermediate 2": ["O 2.320 2.209 -0.259", "Ti 1.182 1.040 -0.421", "O 0.963 0.734 1.758", "O 2.477 -0.614 -0.338", "O -0.440 -0.896 -0.378", "Si -0.697 -2.127 0.708", "F 0.965 -2.539 0.609", "F -2.338 -1.798 0.847", "F -0.465 -1.731 2.286", "F -1.046 -3.668 0.309", "O 0.822 0.927 -2.240", "O -0.573 2.164 -0.108", "O -2.526 0.704 -1.197", "H 1.789 0.818 2.262", "H 0.484 -0.016 2.155", "H 3.302 -0.497 0.161", "H 1.257 1.538 -2.854", "H -1.398 1.748 -0.480", "H -2.688 0.833 -2.146", "H 2.047 -1.437 0.002", "H -0.773 2.434 0.803", "H -1.262 -0.452 -0.691", "H -3.402 0.626 -0.788"], "saddle 3": ["O 0.360 0.270 2.223", "Ti 1.299 0.527 0.697", "O 1.926 0.506 -1.454", "O 1.047 -1.539 0.077", "O -0.565 0.599 -0.445", "Si -2.273 0.677 -0.357", "F -2.136 0.642 1.319", "F -3.662 -0.186 -0.215", "F -2.314 0.412 -2.012", "F -2.716 2.240 -0.433", "O 2.984 0.154 1.238", "O 1.385 2.365 0.546", "O -1.524 -2.161 -0.095", "H 2.492 1.243 -1.737", "H 3.784 0.016 0.706", "H 0.094 -1.834 0.020", "H 1.504 -2.177 0.647", "H 2.347 -0.307 -1.775", "H -0.262 0.559 -1.368", "H -0.610 0.402 2.196", "H 0.578 2.871 0.360", "H -1.931 -2.552 0.694", "H -1.809 -2.725 -0.831"], "intermediate 3": ["O 0.229 0.433 -2.368", "Ti 1.128 -0.246 -0.826", "O 1.854 0.110 1.117", "O 1.907 -1.608 -1.276", "O -0.583 -0.953 -0.034", "Si -1.968 0.149 0.342", "F -3.200 1.244 0.588", "F -0.800 1.371 0.228", "F -1.742 -0.061 2.001", "F -3.020 -1.145 0.217", "O 2.532 1.336 -1.149", "O 0.542 -1.181 2.961", "O -2.194 0.418 -1.534", "H 0.393 0.013 -3.227", "H 2.644 1.636 -2.067", "H -2.749 -0.250 -1.971", "H 3.422 1.271 -0.765", "H 1.923 1.033 1.409", "H -1.295 0.439 -2.019", "H 1.401 -0.395 1.868", "H 0.714 -0.883 3.867", "H -0.791 -1.897 -0.099", "H -0.347 -0.834 2.735"], "saddle 4": ["O -1.243 -0.271 -2.477", "Ti -0.440 0.379 -1.219", "O 0.525 1.751 0.549", "O 0.292 2.068 -2.289", "O -0.873 -0.871 0.299", "Si -0.060 -1.679 1.757", "F -0.356 -3.172 1.028", "F 0.230 -0.111 2.412", "F -1.565 -1.719 2.520", "F 0.713 -2.388 3.074", "O 1.366 -0.461 -1.266", "O -2.058 1.642 -0.599", "O 1.503 -1.566 0.868", "H -2.052 1.989 0.308", "H 1.463 1.950 0.408", "H 1.085 2.533 -1.972", "H 0.496 1.175 1.347", "H -2.965 1.344 -0.780", "H 1.560 -1.070 -1.996", "H 0.373 2.000 -3.255", "H -1.722 -1.315 0.140", "H 1.507 -1.023 -0.252", "H 2.220 -1.185 1.395"], "intermediate 4": ["O 0.830 2.475 0.974", "Ti 0.726 1.134 0.059", "O 2.606 0.358 0.662", "O -1.033 1.353 -0.956", "O -0.244 -0.144 1.241", "Si -1.544 -1.503 1.151", "F -2.678 -2.749 1.085", "F -0.819 -2.164 2.531", "F -0.452 -2.409 0.162", "F -2.532 -0.531 2.118", "O 1.715 1.959 -1.633", "O 1.012 -0.803 -1.362", "O -2.202 -0.728 -0.297", "H 2.961 0.606 1.532", "H 2.796 -0.587 0.535", "H -1.625 0.505 -0.729", "H 1.751 2.925 -1.727", "H 0.614 -0.701 -2.240", "H 1.554 1.594 -2.519", "H -1.559 2.150 -0.780", "H 0.500 -1.520 -0.922", "H -0.135 0.102 2.174", "H -2.242 -1.324 -1.058"], "saddle 5": ["O 2.172 1.218 1.474", "Ti 1.403 0.356 0.091", "O 2.822 -0.635 -0.478", "O 0.215 -0.213 -1.594", "O 0.324 -0.870 0.975", "Si -2.251 -1.382 0.807", "F -3.861 -1.664 0.814", "F -2.009 -0.863 2.362", "F -1.777 -2.919 1.279", "F -2.373 0.249 0.349", "O -0.235 1.848 0.192", "O 2.024 1.905 -1.346", "O -1.762 -1.701 -0.792", "H -1.095 1.373 0.264", "H 2.769 -1.355 -1.127", "H -0.090 0.483 -2.196", "H -0.196 2.448 0.954", "H 1.338 2.542 -1.605", "H 1.823 1.883 2.088", "H -0.587 -0.776 -1.356", "H 2.427 1.589 -2.171", "H 0.403 -0.897 1.942", "H -1.485 -2.620 -0.927"], "the products' complex": ["O -0.568 2.801 -1.438", "Ti -1.064 1.613 -0.135", "O -0.963 2.649 1.366", "O 1.064 1.185 0.172", "O -2.867 1.565 -0.395", "Si 1.562 -2.479 0.145", "F 2.300 -1.258 -0.675", "F 2.910 -2.643 1.132", "F 1.755 -4.003 -0.393", "F 0.223 -2.314 -0.900", "O -0.785 0.053 -1.649", "O -1.268 -0.150 1.090", "O 0.568 -2.074 1.418", "H 0.361 3.047 -1.577", "H -0.403 3.439 1.436", "H 1.509 0.454 -0.296", "H -0.291 0.322 -2.439", "H -2.106 -0.626 0.981", "H -0.435 -0.829 -1.386", "H 0.998 -2.046 2.287", "H -0.565 -0.843 1.217", "H -3.297 0.997 -1.055", "H 1.362 1.141 1.095"], "intermediate 5": ["O 0.217 2.535 0.605", "Ti 0.693 0.594 -0.227", "O 2.453 0.977 0.156", "O -1.434 0.863 -0.658", "O 0.215 -0.407 1.116", "Si -0.726 -1.748 1.742", "F -1.106 -0.965 3.170", "F -2.126 -1.107 0.955", "F 0.669 -2.442 2.371", "F -1.617 -3.123 2.125", "O 0.767 1.849 -2.063", "O 0.776 -0.861 -1.425", "O -0.330 -2.658 0.075", "H -0.710 2.692 0.851", "H 0.762 2.835 1.351", "H -1.696 0.777 -1.588", "H 2.959 1.604 -0.383", "H 0.077 -2.064 -0.637", "H 1.408 1.585 -2.744", "H -1.897 0.149 -0.158", "H 0.835 -0.780 -2.389", "H 0.907 2.800 -1.919", "H -1.094 -3.106 -0.324"], "saddle 6": ["O 0.762 1.759 1.813", "Ti -0.417 0.899 0.694", "O -1.547 0.216 -1.079", "O -0.912 2.838 -0.228", "O -0.017 -0.811 0.960", "Si 0.059 -2.475 0.758", "F -1.026 -3.126 1.786", "F 0.694 -3.777 -0.036", "F -1.038 -2.342 -0.551", "F 1.372 -2.539 1.799", "O -2.002 1.068 1.607", "O 1.080 1.057 -0.895", "O 1.876 -1.444 -1.222", "H 2.797 -1.658 -1.002", "H -1.230 0.534 -1.939", "H -0.445 3.058 -1.051", "H 0.664 2.705 2.007", "H -1.854 2.997 -0.405", "H -2.355 1.922 1.904", "H 1.449 0.148 -1.088", "H 1.839 1.614 -0.661", "H 1.713 -1.877 -2.074", "H -1.460 -0.764 -1.096"]}, "run_times": ["search by a learned potential (OrbMol-v2) plus a model of solvation, 6 runs (11 to 23 atoms): 101 to 2,848 s each on 16 vCPUs (AMD EPYC, Intel Xeon).", "convergence of saddles, with the descents to their ends, by B3LYP-D4 in C-PCM water, in PySCF, 16 runs (23 atoms): 264 to 1,519 s each on 8 vCPUs (AMD EPYC, Intel Xeon).", "relaxation of the lowest candidates by B3LYP-D4 in C-PCM water, in PySCF, 18 runs (12 to 23 atoms): 123 to 1,209 s each on 8 vCPUs (AMD EPYC, Intel Xeon).", "vibrations by B3LYP-D4 in C-PCM water, in PySCF, 19 runs (12 to 23 atoms): 133 to 1,622 s each on 16 vCPUs (AMD EPYC, Intel Xeon).", "def2-TZVPD single points in PySCF, in four functionals in SMD water, and in ωB97M-V also in C-PCM and a vacuum, 26 runs (23 atoms): 634 to 1,031 s each on 8 vCPUs (AMD EPYC, Intel Xeon).", "relaxation of the lowest candidates by B3LYP-D4 in C-PCM water, in PySCF, 8 runs (2 to 11 atoms): 12 to 163 s each on 4 vCPUs (AMD EPYC, Intel Xeon).", "vibrations by B3LYP-D4 in C-PCM water, in PySCF, 5 runs (2 to 11 atoms): 7 to 149 s each on 4 vCPUs (AMD EPYC, Intel Xeon).", "def2-TZVPD single points in PySCF, in four functionals in SMD water, and in ωB97M-V also in C-PCM and a vacuum, 6 runs (2 to 12 atoms): 11 to 299 s each on 4 vCPUs (AMD EPYC, Intel Xeon).", "search by a learned potential (OrbMol-v2) plus a model of solvation, 3 runs (2 to 9 atoms): 11 to 205 s each on 4 vCPUs (AMD EPYC, Intel Xeon)."]}